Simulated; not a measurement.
{"formula": "V2OF5", "space_group": "P1", "property": "band gap", "method": {"name": "HSE06, without phonons or spin–orbit coupling", "program": "dft", "known_error": "In our tests on seven magnetic oxides of Ti or V, HSE06's gap was 0.9 to 2.2 eV wider than the measured one."}, "notes": ["The least direct gap is taken within one spin.", "Excitations within a partly filled d shell can absorb light far below this gap.", "Coordinates of k are in the reciprocal axes of the conventional cell.", "The remaining notes are on the crystal's structure and ground state.", "r²SCAN+U can choose the wrong magnetic order, or give one to a crystal that really has none."], "caution": "The crystal's structure or ground state is in some doubt; see the notes after the results.", "structure": {"cell": {"a": 5.129, "b": 5.314, "c": 17.016, "alpha": 83.18, "beta": 81.44, "gamma": 61.36}, "sites": [["V", "1a", 0, 0, 0], ["V", "1a", 0.0961, 0.1155, 0.6254], ["V", "1a", 0.2469, 0.2189, 0.2487], ["V", "1a", 0.3525, 0.3464, 0.8773], ["V", "1a", 0.4588, 0.4937, 0.4916], ["V", "1a", 0.6115, 0.6313, 0.1297], ["V", "1a", 0.7535, 0.7042, 0.7445], ["V", "1a", 0.8666, 0.8468, 0.3757], ["O", "1a", 0.1825, 0.1751, 0.9618], ["O", "1a", 0.2485, 0.637, 0.4182], ["O", "1a", 0.5202, 0.8977, 0.186], ["O", "1a", 0.9835, 0.4401, 0.688], ["F", "1a", 0.0162, 0.0199, 0.2873], ["F", "1a", 0.0119, 0.3822, 0.1602], ["F", "1a", 0.1996, 0.7703, 0.5669], ["F", "1a", 0.2222, 0.8016, 0.0899], ["F", "1a", 0.2612, 0.6586, 0.9405], ["F", "1a", 0.2806, 0.2484, 0.5354], ["F", "1a", 0.4546, 0.0416, 0.811], ["F", "1a", 0.4583, 0.0719, 0.3399], ["F", "1a", 0.4578, 0.4307, 0.214], ["F", "1a", 0.4799, 0.9127, 0.6642], ["F", "1a", 0.5017, 0.5367, 0.7878], ["F", "1a", 0.699, 0.292, 0.0677], ["F", "1a", 0.7, 0.6903, 0.4641], ["F", "1a", 0.7228, 0.3098, 0.5817], ["F", "1a", 0.7374, 0.141, 0.9148], ["F", "1a", 0.7738, 0.7695, 0.0371], ["F", "1a", 0.7802, 0.1656, 0.4364], ["F", "1a", 0.9361, 0.5495, 0.3112], ["F", "1a", 0.9359, 0.9551, 0.714], ["F", "1a", 0.9634, 0.565, 0.8391]], "relaxed_in": "r²SCAN+U (U = 1 eV on V)", "starting_structure": "a calculated one from the Materials Project"}, "values": {"band_gap_eV": 2.83, "gap_type": "indirect", "valence_top_at": "zone-boundary point k = (0, 0.5, 0.5)", "conduction_bottom_at": "zone-boundary point k = (0, 0, 0.5)", "least_direct_gap_eV": 2.9, "least_direct_gap_at": "zone-boundary point k = (0.5, 0.5, 0)", "sizes_of_the_largest_moments_within_atomic_spheres_μB": {"V": 1.48, "O": 0.17}}, "ground_state": {"method": "r²SCAN+U", "program": "dft", "energy_above_hull_meV_per_atom": 0, "band_gap_eV": 1.2, "magnetic_order": "ferromagnetic", "kind_of_order_is_decided_in_this_method": false}, "notes_on_the_results": {"notes": ["Both edges belong to the majority spin.", "The remaining notes are on the crystal's structure and ground state.", "The magnetic order is undecided, since the lowest states are too close to rank with confidence."]}, "run_times": {"this_property": ["HSE06 single point with band energies (32 atoms, 16 k-points, bands at 4 k-points, spin-polarised): 3.4 min on 16 vCPUs (AMD EPYC)."]}}